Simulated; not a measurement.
{"material": "amorphous Si₉₂Al₈ oxide", "family": "silicate glasses and oxynitrides", "design": {"base": "Si", "second": "Al", "second_percent": 8, "third": null, "third_percent": 0, "fourth": null, "fourth_percent": 0, "nitrogen": 0}, "nominal_atomic_percent": {"Al": 2.7, "O": 66.22, "Si": 31.08}, "method": "One cell of this glass, which learned potentials quenched from the melt and DFT then relaxed. One cell's values scatter about the glass's. Springs kept the hot anions from pairing. So fast a quench leaves more disorder than a real glass has, and the composition may really crystallise or unmix. VASP then calculated the cells in r²SCAN+rVV10 at one k-point, without spin. A cell counts as relaxed if no force is over 0.15 eV/Å. A learned potential proposes how the ions follow a strain or a field, and directions in which it slides are pinned. That can leave one cell's modulus a fifth too high. The moduli are Voigt's averages, an upper bound. Neighbours are counted within 1.32 times the cation's usual distance to its three nearest anions, and their means are over the cations. The mean bond length averages each kind of bond's median. The formation energy is from the elements' crystals and molecules, whose runs had their own cutoff and k-meshes, with no correction. The electrons' responses are plain r²SCAN's. The spectrum is of independent electrons on a finer mesh, with the empty bands raised by HSE06's shift. Tauc's line is fitted where α is 30,000 to 200,000 per cm, and no gap is given where it ends well below the cells' lowest transitions. The index is at 633 nm, from ε∞ in a finite field, with that spectrum's dispersion.", "check_against_measurements": {"summary": "Against measurements on dense films and bulk glasses of oxides and oxynitrides, this method's mean error, and its root-mean-square error in a change, were: density 1% low and 5% (45 cases); Young's modulus 18% low and 21% (29 cases); index 1% high and 3% (34 cases); dielectric constant κ 3% low and 37% (76 cases); Tauc gap 13% low and 23% (31 cases, and 1 with no value). Over amorphous materials of all sorts, they were 1% high and 2% for 50 bond lengths, and 1% high and 13% for 53 coordination numbers. No formation energy or thermal conductivity was compared.", "properties": {"density": {"bar": "met", "least_change_taken_as_resolved": "12%"}, "Young's modulus": {"bar": "missed, with an error in a change of 21% (23% among films), against a bar of 11% and 64% for predicting no change", "least_change_taken_as_resolved": "26%"}, "refractive index": {"bar": "missed, with an error in a change of 4.1% among films, against a bar of 3.5% and 19% for predicting no change", "least_change_taken_as_resolved": "7%"}, "dielectric constant κ": {"bar": "missed, with an error in a change of 37% (45% among films), against a bar of 15% and 90% for predicting no change", "least_change_taken_as_resolved": "45%"}, "Tauc gap": {"bar": "missed, with an error in a change of 23%, against a bar of 9% and 39% for predicting no change", "least_change_taken_as_resolved": "26%"}, "mean bond length": {"bar": "missed, with an error in a change of 2.7% among films, against a bar of 2% and 22% for predicting no change", "least_change_taken_as_resolved": "4%"}, "mean coordination number": {"bar": "missed, with an error in a change of 13% (15% among films), against a bar of 10% and 69% for predicting no change", "least_change_taken_as_resolved": "17%"}}}, "atoms_in_the_cell": {"Al": 4, "O": 66, "Si": 30}, "density_g_per_cm3": 2.155, "youngs_modulus_gpa": 65.072, "mean_coordination": 4.0, "mean_bond_length_angstrom": 1.632, "formation_energy_ev_per_atom": -2.986, "bulk_modulus_gpa": 33.831, "shear_modulus_gpa": 27.587, "failures": [], "structure_from_the_learned_potential": {"cubic_cell_side_angstrom": 11.587, "positions_angstrom": {"Al": [[8.152, 4.633, 2.285], [10.608, 4.111, 8.487], [8.451, 1.3, 7.625], [4.925, 6.487, 11.214]], "O": [[8.309, 6.398, 1.518], [4.085, 9.614, 6.47], [7.591, 10.917, 3.846], [0.742, 3.526, 0.67], [1.11, 4.288, 5.197], [9.507, 5.397, 8.221], [8.37, 6.527, 10.444], [2.554, 0.978, 9.347], [5.218, 3.435, 5.977], [4.708, 0.487, 0.439], [1.255, 10.381, 10.007], [6.485, 2.269, 11.325], [8.483, 0.592, 9.158], [3.002, 4.918, 6.788], [4.693, 3.892, 8.521], [8.433, 5.58, 3.764], [8.342, 8.73, 0.458], [3.583, 6.348, 0.631], [1.259, 7.115, 1.506], [6.761, 1.95, 4.183], [9.856, 0.136, 6.737], [10.804, 5.791, 0.608], [10.868, 4.015, 10.18], [8.307, 9.555, 9.412], [9.909, 9.996, 4.737], [7.001, 0.823, 1.803], [6.629, 4.149, 1.676], [9.926, 2.447, 7.691], [4.859, 6.454, 9.456], [4.679, 1.008, 5.369], [2.256, 8.129, 10.855], [3.614, 9.487, 9.098], [0.133, 0.572, 8.42], [6.071, 9.382, 8.121], [0.881, 6.666, 6.44], [1.385, 5.646, 10.86], [4.311, 3.001, 1.038], [3.208, 2.29, 7.219], [10.893, 9.015, 6.948], [4.125, 1.07, 2.846], [11.099, 1.414, 1.607], [6.22, 7.363, 0.247], [2.295, 2.048, 4.389], [7.003, 11.214, 11.037], [8.217, 8.332, 3.54], [4.665, 0.066, 8.076], [9.576, 10.201, 2.191], [9.645, 10.8, 11.202], [7.806, 7.384, 8.017], [2.194, 1.366, 1.121], [2.315, 11.414, 6.988], [10.902, 8.541, 0.583], [9.15, 1.299, 3.369], [11.317, 2.763, 3.735], [0.423, 1.224, 10.846], [9.402, 3.496, 2.009], [1.373, 8.323, 8.37], [1.592, 9.116, 5.803], [2.846, 11.008, 4.472], [7.039, 1.611, 6.733], [5.517, 4.679, 10.957], [0.537, 4.347, 7.716], [7.035, 4.978, 8.77], [8.317, 9.668, 6.806], [0.351, 1.8, 6.044], [10.459, 7.191, 2.816]], "Si": [[0.894, 2.741, 4.821], [8.369, 10.974, 10.191], [1.101, 0.364, 9.699], [9.805, 10.041, 6.331], [0.118, 4.72, 11.33], [10.219, 2.286, 2.653], [5.957, 2.013, 5.597], [11.013, 1.277, 7.203], [5.521, 5.007, 9.289], [3.24, 0.833, 7.893], [4.016, 3.684, 7.068], [6.313, 0.757, 0.341], [2.712, 10.26, 5.895], [8.239, 6.076, 8.87], [7.789, 7.257, 0.176], [7.609, 8.964, 8.091], [4.627, 10.014, 7.957], [9.681, 9.595, 0.698], [8.867, 6.937, 3.052], [3.459, 0.917, 4.286], [0.768, 8.226, 6.883], [8.798, 9.861, 3.564], [5.763, 3.507, 0.515], [0.729, 1.913, 0.674], [2.134, 6.787, 0.168], [1.368, 5.099, 6.584], [11.245, 7.152, 1.39], [2.124, 9.077, 9.583], [3.779, 1.492, 1.332], [7.593, 0.872, 3.294]]}}, "structure_relaxed_by_dft": {"cubic_cell_side_angstrom": 11.562, "positions_angstrom": {"Al": [[8.139, 4.62, 2.271], [10.584, 4.097, 8.469], [8.439, 1.309, 7.599], [4.913, 6.469, 11.184]], "O": [[8.284, 6.383, 1.52], [4.088, 9.598, 6.463], [7.557, 10.893, 3.844], [0.719, 3.514, 0.69], [1.108, 4.28, 5.192], [9.5, 5.393, 8.192], [8.359, 6.506, 10.418], [2.535, 0.992, 9.328], [5.203, 3.438, 5.957], [4.698, 0.471, 0.419], [1.254, 10.362, 10.02], [6.475, 2.258, 11.278], [8.478, 0.599, 9.128], [2.997, 4.927, 6.78], [4.68, 3.871, 8.506], [8.431, 5.546, 3.76], [8.339, 8.711, 0.451], [3.58, 6.296, 0.634], [1.266, 7.083, 1.523], [6.727, 1.957, 4.154], [9.823, 0.147, 6.718], [10.769, 5.781, 0.623], [10.82, 4.004, 10.167], [8.334, 9.534, 9.376], [9.892, 9.986, 4.723], [6.994, 0.819, 1.783], [6.615, 4.134, 1.671], [9.908, 2.451, 7.679], [4.842, 6.441, 9.429], [4.664, 1.004, 5.359], [2.266, 8.097, 10.843], [3.607, 9.485, 9.094], [0.125, 0.545, 8.397], [6.066, 9.382, 8.138], [0.853, 6.649, 6.45], [1.369, 5.625, 10.844], [4.3, 2.986, 1.012], [3.181, 2.298, 7.192], [10.862, 9.007, 6.944], [4.123, 1.065, 2.828], [11.075, 1.385, 1.621], [6.205, 7.356, 0.23], [2.292, 2.044, 4.366], [7.001, 11.174, 11.0], [8.194, 8.313, 3.544], [4.657, 0.087, 8.061], [9.545, 10.189, 2.185], [9.648, 10.788, 11.173], [7.785, 7.371, 7.991], [2.185, 1.356, 1.108], [2.308, 11.388, 6.971], [10.899, 8.529, 0.586], [9.121, 1.299, 3.38], [11.284, 2.766, 3.729], [0.4, 1.233, 10.818], [9.383, 3.479, 1.984], [1.365, 8.317, 8.367], [1.587, 9.089, 5.797], [2.838, 10.977, 4.453], [7.029, 1.613, 6.706], [5.523, 4.673, 10.927], [0.548, 4.315, 7.714], [7.023, 4.964, 8.737], [8.285, 9.656, 6.775], [0.357, 1.788, 6.029], [10.434, 7.192, 2.82]], "Si": [[0.893, 2.735, 4.807], [8.373, 10.954, 10.159], [1.088, 0.363, 9.685], [9.777, 10.03, 6.316], [0.1, 4.704, 11.318], [10.192, 2.273, 2.651], [5.939, 2.014, 5.578], [10.992, 1.277, 7.189], [5.511, 4.994, 9.26], [3.224, 0.844, 7.875], [4.002, 3.685, 7.049], [6.304, 0.744, 0.322], [2.711, 10.231, 5.878], [8.226, 6.064, 8.841], [7.775, 7.242, 0.173], [7.598, 8.952, 8.071], [4.622, 10.007, 7.951], [9.674, 9.583, 0.695], [8.847, 6.917, 3.06], [3.452, 0.91, 4.266], [0.758, 8.212, 6.883], [8.77, 9.846, 3.558], [5.757, 3.494, 0.503], [0.716, 1.899, 0.68], [2.135, 6.755, 0.18], [1.363, 5.089, 6.581], [11.227, 7.141, 1.4], [2.124, 9.06, 9.583], [3.77, 1.476, 1.314], [7.565, 0.871, 3.283]]}}, "run_times": ["melt and quench on the learned potential PET-MAD-S 1.6 (with VASP's single points, to correct its pressure), 6 runs (98 to 101 atoms): 4,566 to 6,691 s each on 4 vCPUs (AMD EPYC).", "r²SCAN+rVV10 relaxation in VASP, 6 runs (98 to 101 atoms): 237 to 413 s each on 16 vCPUs (AMD EPYC, Intel Xeon).", "r²SCAN response to a field in VASP, 4 runs (98 to 101 atoms): 972 to 2,317 s each on 16 vCPUs (AMD EPYC).", "r²SCAN response to a field in VASP (again, by damped steps, as the Born charges had missed their sum rule), 4 runs (98 to 101 atoms): 1,485 to 3,186 s each on 16 vCPUs (AMD EPYC).", "r²SCAN+rVV10 force constants in VASP, 4 runs (98 to 101 atoms): 339 to 681 s each on 16 vCPUs (AMD EPYC, Intel Xeon).", "r²SCAN+rVV10 elastic constants in VASP, 6 runs (98 to 101 atoms): 630 to 1,342 s each on 16 vCPUs (AMD EPYC, Intel Xeon).", "HSE06 levels in VASP, 4 runs (98 to 101 atoms): 115 to 207 s each on 16 vCPUs (AMD EPYC).", "r²SCAN optical spectrum in VASP, 4 runs (98 to 101 atoms): 418 to 1,076 s each on 16 vCPUs (AMD EPYC)."]}